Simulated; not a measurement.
{"formula": "LaY2Pd4Ga2", "space_group": "C2/m", "property": "electric field gradients and quadrupole couplings", "method": {"name": "r²SCAN", "program": "our DFT code", "known_error": "In our tests on 74 crystals, 83 quadrupole couplings of various elements lay typically 10% from the measured ones, and within 25% four times in five, though small ones can be far off."}, "notes": ["The gradients are for atoms at rest. Vzz is the tensor's principal value of largest size. A coupling is the size of eQVzz/h, for the isotope's tabulated quadrupole moment Q (Stone, IAEA, INDC(NDS)-0833, 2021). A site's number counts its element's sites in the structure's order."], "caution": "Some of these results are doubtful; see the notes after them.", "values": {"sites": {"La": {"Vzz_1e21_V_per_m2": -11.0, "asymmetry": 0.4, "isotope": "139La", "quadrupole_coupling_size_MHz": 54.7, "highest_NQR_line_MHz": 11.5}, "Y": {"Vzz_1e21_V_per_m2": 4.3, "asymmetry": 0.81}, "Pd1": {"Vzz_1e21_V_per_m2": 13.8, "asymmetry": 0.49, "isotope": "105Pd", "quadrupole_coupling_size_MHz": 221, "highest_NQR_line_MHz": 63.5}, "Pd2": {"Vzz_1e21_V_per_m2": 13.0, "asymmetry": 0.05, "isotope": "105Pd", "quadrupole_coupling_size_MHz": 207, "highest_NQR_line_MHz": 62.0}, "Ga": {"Vzz_1e21_V_per_m2": 7.59, "asymmetry": 0.23, "Vzz_axis": "at 82° to its shortest bond (to Pd)", "isotope": "69Ga", "quadrupole_coupling_size_MHz": 31.4, "highest_NQR_line_MHz": 15.8}}}, "structure": {"cell": {"a": 10.163, "b": 4.353, "c": 8.553, "beta": 97.46}, "sites": [["La", "2a", 0, 0, 0], ["Y", "4i", 0.3767, 0, 0.6122], ["Pd", "4i", 0.0886, 0, 0.6328], ["Pd", "4i", 0.2801, 0, 0.9095], ["Ga", "4i", 0.3155, 0, 0.2252]], "relaxed_in": "r²SCAN", "starting_structure": "a calculated one from the Open Quantum Materials Database"}, "ground_state": {"method": "r²SCAN", "program": "our DFT code", "energy_above_hull_meV_per_atom": 48, "magnetic_order": "none"}, "notes_on_the_results": {"notes": ["By Löwdin's projections, Ga's p orbital along the axis of Vzz holds 0.79 electrons, and the two across it 0.87 each on average. These counts move charge from anions to cations, so they compare only between sites with like neighbours, and to about 0.03 electron. In our tests an imbalance of under 0.2 electron followed the gradient poorly.", "The gradient at Pd1 and Pd2 is what is left of large parts that cancel. In our repeats of gradients over 0.3 × 10²¹ V/m² that passed our other checks, our DFT code's and VASP's sizes differed by over a quarter at 3 of 36 sites of Pd and 12 of 55 of Pt.", "At La, Y, Pd1 and Pd2, a coarser mesh of k-points may change the gradient by up to a quarter, or by 0.04 × 10²¹ V/m² where it is small.", "Where the asymmetry is near 1, Vzz's sign and axis say little."]}, "run_times": {"this_property": ["Our DFT code, r²SCAN single point with electric field gradients, 2 runs (9 atoms): 23 s (1,080 k-points) and 40 s (2,240 k-points) on 16 vCPUs (AMD EPYC).", "Our DFT code, r²SCAN single point (9 atoms, 480 k-points): 17 s on 16 vCPUs (AMD EPYC).", "Together these used 21 vCPU-minutes."]}}